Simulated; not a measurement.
{"material": "amorphous La₆₆Si₂₅Sr₉ oxynitride with 21% N", "family": "amorphous high-κ oxides", "design": {"base": "La", "second": "Sr", "second_percent": 9, "third": "Si", "third_percent": 25, "fourth": null, "fourth_percent": 0, "nitrogen": 21}, "nominal_atomic_percent": {"La": 27.16, "N": 12.36, "O": 46.49, "Si": 10.29, "Sr": 3.7}, "method": "One cell of this glass, which learned potentials quenched from the melt and DFT then relaxed. One cell's values scatter about the glass's. Springs kept the hot anions from pairing. So fast a quench leaves more disorder than a real glass has, and the composition may really crystallise or unmix. VASP then calculated the cells in r²SCAN+rVV10 at one k-point, without spin. A cell counts as relaxed if no force is over 0.15 eV/Å. A learned potential proposes how the ions follow a strain or a field, and directions in which it slides are pinned. That can leave one cell's modulus a fifth too high. The moduli are Voigt's averages, an upper bound. Neighbours are counted within 1.32 times the cation's usual distance to its three nearest anions, and their means are over the cations. The mean bond length averages each kind of bond's median. The formation energy is from the elements' crystals and molecules, whose runs had their own cutoff and k-meshes, with no correction. The electrons' responses are plain r²SCAN's. The spectrum is of independent electrons on a finer mesh, with the empty bands raised by HSE06's shift. Tauc's line is fitted where α is 30,000 to 200,000 per cm, and no gap is given where it ends well below the cells' lowest transitions. The index is at 633 nm, from ε∞ in a finite field, with that spectrum's dispersion.", "check_against_measurements": {"summary": "Against measurements on dense films and bulk glasses of oxides and oxynitrides, this method's mean error, and its root-mean-square error in a change, were: density 1% low and 5% (45 cases); Young's modulus 18% low and 21% (29 cases); index 1% high and 3% (34 cases); dielectric constant κ 3% low and 37% (76 cases); Tauc gap 13% low and 23% (31 cases, and 1 with no value). Over amorphous materials of all sorts, they were 1% high and 2% for 50 bond lengths, and 1% high and 13% for 53 coordination numbers. No formation energy or thermal conductivity was compared.", "properties": {"density": {"bar": "met", "least_change_taken_as_resolved": "12%"}, "Young's modulus": {"bar": "missed, with an error in a change of 21% (23% among films), against a bar of 11% and 64% for predicting no change", "least_change_taken_as_resolved": "26%"}, "refractive index": {"bar": "missed, with an error in a change of 4.1% among films, against a bar of 3.5% and 19% for predicting no change", "least_change_taken_as_resolved": "7%"}, "dielectric constant κ": {"bar": "missed, with an error in a change of 37% (45% among films), against a bar of 15% and 90% for predicting no change", "least_change_taken_as_resolved": "57%"}, "Tauc gap": {"bar": "missed, with an error in a change of 23%, against a bar of 9% and 39% for predicting no change", "least_change_taken_as_resolved": "26%"}, "mean bond length": {"bar": "missed, with an error in a change of 2.7% among films, against a bar of 2% and 22% for predicting no change", "least_change_taken_as_resolved": "4%"}, "mean coordination number": {"bar": "missed, with an error in a change of 13% (15% among films), against a bar of 10% and 69% for predicting no change", "least_change_taken_as_resolved": "17%"}}}, "known_limit": "In the comparison with measurements, five of nine films with much La or Zr had a calculated κ of 1.6 to 1.8 times the measured one, though two of LaLuO₃ had a third too little. So a rise in κ that comes from adding either may not be real.", "atoms_in_the_cell": {"La": 26, "N": 12, "O": 45, "Si": 10, "Sr": 4}, "density_g_per_cm3": 5.484, "youngs_modulus_gpa": 82.782, "mean_coordination": 5.775, "mean_bond_length_angstrom": 2.363, "formation_energy_ev_per_atom": -3.076, "static_dielectric_constant": 22.488, "refractive_index": 2.059, "tauc_gap_ev": 3.827, "bulk_modulus_gpa": 85.308, "shear_modulus_gpa": 30.929, "electronic_dielectric_constant": 4.081, "hse06_gap_between_levels_at_gamma_ev": 3.881, "failures": [], "structure_from_the_learned_potential": {"cubic_cell_side_angstrom": 11.619, "positions_angstrom": {"La": [[3.977, 3.957, 4.213], [10.209, 7.081, 5.098], [5.959, 11.281, 9.08], [9.322, 1.871, 6.698], [2.128, 9.028, 8.01], [11.561, 3.211, 10.071], [10.762, 11.221, 10.198], [0.224, 2.967, 4.245], [7.417, 10.085, 0.38], [0.626, 10.492, 4.734], [4.446, 11.338, 2.007], [4.887, 7.985, 10.585], [3.511, 4.679, 10.059], [4.585, 0.009, 5.806], [7.023, 8.276, 7.396], [7.765, 6.25, 2.071], [9.844, 0.807, 2.153], [1.811, 1.593, 7.333], [4.793, 7.939, 3.173], [6.131, 2.431, 0.208], [7.608, 5.16, 10.165], [7.587, 10.116, 4.122], [7.048, 2.432, 3.606], [5.771, 3.1, 7.476], [10.818, 8.849, 1.816], [10.175, 7.831, 9.687]], "N": [[4.739, 2.307, 2.351], [0.397, 0.833, 3.295], [11.616, 11.128, 0.825], [5.434, 7.593, 5.547], [8.463, 6.585, 8.504], [6.047, 5.543, 3.612], [4.973, 5.186, 6.302], [7.823, 6.166, 5.822], [2.587, 7.039, 6.226], [8.297, 0.246, 10.812], [2.463, 0.998, 1.245], [5.72, 2.046, 5.405]], "O": [[9.83, 7.049, 2.877], [4.27, 1.163, 8.078], [4.503, 7.299, 8.15], [7.115, 8.543, 2.529], [2.346, 2.899, 5.509], [3.514, 9.968, 9.678], [9.434, 9.733, 8.439], [10.434, 11.283, 6.438], [7.43, 1.423, 8.456], [2.619, 7.024, 10.469], [0.519, 9.346, 9.625], [0.316, 6.19, 9.357], [2.261, 3.544, 2.447], [8.067, 4.005, 7.615], [5.593, 3.884, 9.853], [0.866, 1.176, 9.57], [6.233, 10.497, 6.88], [9.428, 9.009, 11.594], [9.301, 1.988, 4.351], [2.886, 6.47, 3.49], [6.361, 6.433, 0.078], [2.227, 10.911, 6.435], [7.347, 0.2, 2.437], [3.623, 3.036, 0.035], [9.912, 1.718, 9.107], [8.884, 9.093, 5.957], [9.848, 10.276, 3.306], [4.441, 9.103, 0.987], [1.955, 10.342, 2.52], [9.523, 5.184, 0.174], [8.099, 2.96, 10.528], [6.646, 9.19, 9.834], [0.436, 7.348, 0.246], [2.055, 3.589, 8.765], [0.744, 5.606, 4.716], [5.336, 0.32, 11.435], [10.202, 5.38, 6.745], [5.115, 10.252, 3.94], [0.865, 8.102, 4.162], [10.441, 2.613, 0.425], [1.351, 4.906, 11.356], [11.451, 2.662, 6.643], [11.345, 8.834, 6.716], [10.55, 4.134, 2.491], [8.111, 3.515, 1.628]], "Si": [[4.271, 6.771, 6.582], [1.836, 6.87, 4.686], [1.132, 6.398, 10.741], [10.028, 9.792, 6.935], [3.194, 2.513, 1.568], [8.422, 1.571, 9.783], [1.18, 0.11, 1.936], [6.216, 6.011, 5.251], [9.664, 3.866, 1.149], [8.622, 5.488, 7.182]], "Sr": [[0.939, 5.047, 7.109], [2.034, 9.376, 0.021], [3.078, 0.839, 10.392], [0.849, 5.554, 2.077]]}}, "structure_relaxed_by_dft": {"cubic_cell_side_angstrom": 11.582, "positions_angstrom": {"La": [[3.832, 4.131, 4.137], [10.179, 7.076, 5.085], [5.848, 11.208, 9.076], [9.174, 1.821, 6.653], [2.128, 8.974, 7.99], [11.463, 3.241, 9.991], [10.734, 11.206, 10.187], [0.181, 2.956, 4.243], [7.393, 10.035, 0.418], [0.607, 10.453, 4.728], [4.441, 11.34, 2.006], [4.896, 7.924, 10.551], [3.482, 4.659, 10.018], [4.582, 0.036, 5.784], [6.99, 8.229, 7.375], [7.781, 6.236, 2.083], [9.787, 0.804, 2.152], [1.746, 1.571, 7.296], [4.819, 7.95, 3.145], [6.103, 2.461, 0.25], [7.611, 5.136, 10.131], [7.548, 10.203, 4.159], [7.007, 2.558, 3.637], [5.745, 3.068, 7.462], [10.812, 8.826, 1.826], [10.138, 7.816, 9.677]], "N": [[4.666, 2.336, 2.441], [0.41, 0.819, 3.312], [0.015, 11.054, 0.846], [5.443, 7.549, 5.51], [8.458, 6.556, 8.472], [6.048, 5.452, 3.587], [4.957, 5.146, 6.252], [7.827, 6.095, 5.772], [2.587, 7.019, 6.158], [8.325, 0.234, 10.862], [2.449, 1.005, 1.231], [6.186, 1.784, 5.586]], "O": [[9.889, 6.944, 2.844], [4.212, 1.19, 8.012], [4.482, 7.258, 8.109], [7.131, 8.522, 2.591], [2.403, 2.906, 5.512], [3.546, 9.946, 9.636], [9.402, 9.717, 8.429], [10.363, 11.253, 6.393], [7.344, 1.379, 8.514], [2.627, 7.009, 10.453], [0.538, 9.32, 9.593], [0.345, 6.213, 9.27], [2.164, 3.557, 2.427], [8.078, 3.971, 7.603], [5.58, 3.89, 9.822], [0.836, 1.187, 9.548], [6.101, 10.384, 6.903], [9.38, 8.94, 0.023], [9.258, 1.984, 4.298], [2.873, 6.476, 3.416], [6.409, 6.432, 0.102], [2.208, 10.861, 6.418], [7.276, 0.257, 2.415], [3.624, 3.074, 0.09], [9.845, 1.688, 9.052], [8.83, 9.068, 5.946], [9.773, 10.251, 3.287], [4.52, 9.094, 0.974], [1.997, 10.309, 2.529], [9.579, 5.129, 0.099], [8.067, 2.942, 10.515], [6.626, 9.135, 9.794], [0.409, 7.351, 0.203], [2.047, 3.559, 8.736], [0.757, 5.575, 4.662], [5.295, 0.385, 11.395], [10.209, 5.389, 6.708], [5.094, 10.222, 3.926], [0.832, 8.082, 4.115], [10.402, 2.545, 0.369], [1.307, 4.888, 11.3], [11.364, 2.646, 6.593], [11.305, 8.807, 6.689], [10.495, 4.044, 2.455], [8.076, 3.529, 1.577]], "Si": [[4.265, 6.741, 6.531], [1.825, 6.864, 4.631], [1.128, 6.388, 10.685], [9.984, 9.763, 6.918], [3.145, 2.52, 1.601], [8.386, 1.534, 9.794], [1.189, 0.106, 1.948], [6.213, 5.965, 5.216], [9.638, 3.812, 1.085], [8.624, 5.458, 7.15]], "Sr": [[0.967, 5.019, 7.065], [2.061, 9.36, 0.015], [3.042, 0.929, 10.351], [0.708, 5.562, 2.04]]}}, "run_times": ["melt and quench on the learned potential PET-MAD-S 1.6 (with VASP's single points, to correct its pressure), 6 runs (97 to 102 atoms): 8,352 to 12,024 s each on 4 vCPUs (AMD EPYC).", "r²SCAN+rVV10 relaxation in VASP, 6 runs (97 to 102 atoms): 339 to 1,983 s each on 16 vCPUs (AMD EPYC, Intel Xeon).", "r²SCAN response to a field in VASP, 4 runs (97 to 102 atoms): 2,651 to 4,589 s each on 16 vCPUs (AMD EPYC, Intel Xeon).", "r²SCAN+rVV10 force constants in VASP, 4 runs (97 to 102 atoms): 1,047 to 1,506 s each on 16 vCPUs (AMD EPYC, Intel Xeon).", "r²SCAN+rVV10 elastic constants in VASP, 6 runs (97 to 102 atoms): 2,400 to 5,164 s each on 16 vCPUs (AMD EPYC, Intel Xeon).", "HSE06 levels in VASP, 4 runs (97 to 102 atoms): 399 to 513 s each on 16 vCPUs (AMD EPYC, Intel Xeon).", "r²SCAN optical spectrum in VASP, 4 runs (97 to 102 atoms): 1,086 to 2,018 s each on 16 vCPUs (AMD EPYC).", "r²SCAN response to a field in VASP (again, by damped steps, as the Born charges had missed their sum rule) (100 atoms): 3,193 s on 16 vCPUs (Intel Xeon)."]}